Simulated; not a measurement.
{"formula": "AgIn2Te4", "space_group": "I-4", "property": "orbital make-up of the electronic states", "method": {"name": "r²SCAN+rVV10, with Löwdin's projections of the states", "program": "our DFT code", "known_error": "In our tests on 61 crystals, our DFT code and VASP agreed within 0.05 eV on a centre and 1 point on a share nine times in ten, but another choice of orbitals often changes a share by 10 to 60% of itself, and typically moves a centre by 0.1 eV, or by 0.3 for an early metal's d and 0.7 for a metal's p."}, "notes": ["Our DFT code projects the states on free atoms' orbitals, made orthogonal by Löwdin's method, and our own script averages over energy, so counts and shares are approximate.", "A shell's centre is the mean energy of the middle 80% of its filled states, over all its element's atoms, and its marks are the means around their 10% and 90% points. Its count includes its share of the bonds, so a formally empty shell has one too.", "Energies are from the Fermi level, and states are counted down to −12 eV, or −17 for In 5s, In 5p, Te 5s and Te 5p. A shell may have gaps between its marks, so its centre is a mean and needn't be a level. Weight in a distant band can pull a mark far out, and the centre too.", "Densities of states are of both spins, and are converged to about 5%, except beside narrow peaks and in dips. Those at the Fermi level are averaged over about 0.1 eV, so beside a steep edge they take in its tail.", "The rest of the states lies in shells that aren't named, such as most elements' outer s, or in no orbital, as between the atoms. Most metals' empty p shells aren't projected on, so their neighbours' counts and shares take in part of that weight.", "These states are calculated without spin–orbit coupling, which would split In 5p and Te 5p."], "values": {"filled_shells": {"Ag 4d": {"electrons_per_atom": 9.8, "centre_eV": -3.86, "lower_mark_eV": -4.4, "upper_mark_eV": -2.2}, "In 5s": {"electrons_per_atom": 1.1, "centre_eV": -5.75, "lower_mark_eV": -11.1, "upper_mark_eV": -3.0}, "In 5p": {"electrons_per_atom": 1.8, "centre_eV": null, "lower_mark_eV": null, "upper_mark_eV": -1.0}, "Te 5s": {"electrons_per_atom": 1.8, "centre_eV": -10.73, "lower_mark_eV": -11.5, "upper_mark_eV": -6.8}, "Te 5p": {"electrons_per_atom": 4.3, "centre_eV": -2.13, "lower_mark_eV": -4.8, "upper_mark_eV": -0.4}}, "states_at_the_fermi_level_per_eV_per_atom": 0.62, "mean_states_per_eV_per_atom_in_ranges_from_the_fermi_level": {"−1.5 to 0 eV": 0.77, "−0.3 to 0 eV": 0.87, "0 to 0.3 eV": 0.4, "0 to 1.5 eV": 0.096}, "shares_at_the_fermi_level_percent": {"Te 5p": 84, "Ag 4d": 8, "In 5p": 4, "Te 5s": 1, "In 5s": 1, "the rest": 3}, "states_at_the_fermi_level_per_eV_per_atom_of_its_element": {"Ag 4d": 0.34, "In 5s": 0.014, "In 5p": 0.082, "Te 5s": 0.014, "Te 5p": 0.9}}, "structure": {"cell": {"a": 6.138, "c": 12.428}, "sites": [["Ag", "2a", 0, 0, 0], ["In", "2b", 0, 0, 0.5], ["In", "2c", 0, 0.5, 0.25], ["Te", "8g", 0.215, 0.2773, 0.8626]], "relaxed_in": "r²SCAN+rVV10", "starting_structure": "a calculated one from the Open Quantum Materials Database"}, "ground_state": {"method": "r²SCAN+rVV10", "program": "our DFT code", "energy_above_hull_meV_per_atom": 65, "magnetic_order": "none"}, "notes_on_the_results": {"notes": ["Part of In 5p lies far down, among the s bands, which pull its lower mark down to −10.9 eV, and can pull its centre too, which comes out at −4.19 eV, so neither is given as a value.", "Within 1.5 eV of the Fermi level the density of states, per eV and atom and averaged over about 0.1 eV, is highest (0.95) at −0.15 eV. It stays above half of that from −2.93 to +0.08 eV, which reaches beyond those 1.5 eV. Unaveraged, it is under 0.002, as in a gap or a very light band, from about +0.54 to +1.69 eV."]}, "run_times": {"this_property": ["Our DFT code, r²SCAN+rVV10 single point with density of states (7 atoms, 7×7×7 k-mesh, 12×12×12 k-mesh for the density of states): 53 s on 16 vCPUs (AMD EPYC)."]}}